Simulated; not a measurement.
{"formula": "Ca5Si2As6", "space_group": "Pbam", "property": "refractive index and optical absorption", "method": {"name": "r²SCAN by independent particles, moved to HSE06's gap, without excitons, local fields, phonons or spin–orbit coupling", "program": "dft", "known_error": "In our tests on 54 crystals with direct gaps over 1.2 eV, it missed the refractive index measured below the gap by 3% on average, while Abbe numbers were about a quarter too high, and absorption near the edge was often only half the measured."}, "caution": "Some of these results are doubtful; see the notes after them.", "values": {"refractive_index_at_long_wavelengths": 3.13, "electronic_permittivity": 9.77, "refractive_index_at_589_nm": 3.54, "refractive_index_at_589_nm_by_polarisation": {"along a": 3.47, "along b": 3.58, "along c": 3.57}, "birefringence_at_long_wavelengths": 0.042, "birefringence_at_589_nm": 0.114, "abbe_number": null, "onset_of_direct_absorption_at_1_per_μm_eV": 1.17, "onset_above_band_gap_eV": 0.45, "onset_of_direct_absorption_at_10_per_μm_eV": 2.28, "direct_absorption_at_589_nm_per_μm": 6.7, "efficiency_of_an_ideal_solar_cell_0.5_μm_thick_by_direct_absorption_percent": 17.2}, "structure": {"cell": {"a": 11.643, "b": 13.395, "c": 3.961}, "sites": [["Ca", "2a", 0, 0, 0], ["Ca", "4g", 0.1218, 0.2362, 0], ["Ca", "4g", 0.126, 0.5666, 0], ["Si", "4h", 0.22, 0.8981, 0.5], ["As", "4g", 0.1377, 0.8117, 0], ["As", "4h", 0.0794, 0.3897, 0.5], ["As", "4h", 0.1749, 0.0711, 0.5]], "relaxed_in": "r²SCAN", "starting_structure": "a guess, made by putting other elements into another crystal's structure, and relaxing or resizing it with learned potentials"}, "ground_state": {"method": "r²SCAN", "program": "dft", "energy_above_hull_meV_per_atom": 26, "magnetic_order": "none"}, "notes_on_the_results": {"notes": ["Every transition is moved up by 0.27 eV, which makes the least direct gap 0.78 eV, as in HSE06. The band gap in HSE06 is 0.73 eV, and without phonons nothing is absorbed between the two.", "The transition across r²SCAN's least direct gap, at Γ, is weak: its Kane energy 2|p|²/m is 0.06 eV, as a mean over polarisations (0.00 along a, 0.00 along b and 0.18 along c). That is summed over the 2 transitions within about 0.03 eV of the lowest. The first transition at that point whose mean Kane energy is 1 eV or more lies 1.51 eV higher.", "Direct absorption that is under 1 per μm, but can still matter in a thick piece, begins at the least direct gap of 0.78 eV.", "Some polarisation reaches 1 per μm at 1.11 eV, and at 1.21 eV all of them do, a spread of 0.10 eV. By axis, it is first reached at 1.21 eV along a, 1.11 eV along b and 1.20 eV along c.", "Up to 8 eV, the mean ε₂, smoothed by 0.1 eV, has a peak of 15 at 4.1 eV.", "Light of 589 nm lies above the direct gap, so the index there is the real part of a complex one, which we haven't tested and which can change fast with the wavelength. The mean index rises by 0.2810 from 656 to 486 nm, for an Abbe number of 9.1, which doesn't count, since the crystal absorbs at or near those wavelengths.", "Sunlight (AM1.5G) offers 59.3 mA/cm² above the band gap of 0.73 eV, of which a film 500 nm thick on a mirror, with no reflection at its front, absorbs 42.5 by direct transitions. With only the radiative loss of a perfect absorber with that gap, a film's efficiency would be 17.2%.", "The onsets share the error of HSE06's gap. In our tests on 27 semiconductors to which it gave under 1 eV, HSE06 missed the measured gap by 0.2 eV on average.", "The remaining notes are on the crystal's structure and ground state.", "In r²SCAN, a gap as narrow as this crystal's is often half the real one, or less."]}, "run_times": {"this_property": ["HSE06 single point with band energies (26 atoms, 24 k-points, bands at 2 k-points): 49 s on 32 vCPUs (AMD EPYC).", "r²SCAN single point with independent-particle optics (26 atoms, 81 k-points, 312 bands, k·p interpolation between the k-points): 87 s on 16 vCPUs (AMD EPYC).", "r²SCAN single point with independent-particle optics (26 atoms, 81 k-points, 1 k-point for the optics, 88 empty bands): 29 s on 16 vCPUs (AMD EPYC).", "Together these used 57 vCPU-minutes."]}}